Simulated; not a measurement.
{"formula": "Rh6Zn5Al", "space_group": "Cmmm", "property": "plasma frequency and Fermi velocity", "method": {"name": "r²SCAN", "program": "The DFT code and BoltzTraP2 26.3.1", "known_error": "In our tests on 28 metals, its plasma frequencies missed the measured ones by 13% in the median and were mostly too high, most of all in the magnets Fe and FeSn, at 1.7 and 2.6 times the measured."}, "notes": ["BoltzTraP2 interpolated the bands from 1530 irreducible k-points. The sums over the Fermi surface are at 300 K, without spin–orbit coupling. The plasma frequency is Drude's, unscreened. All electrons are taken to have one mean free path λ, which isn't calculated. Correlations that make electrons heavier are left out."], "values": {"plasma_frequency_eV": 6.38, "rms_fermi_velocity_1e5_m_per_s": 7.3, "resistivity_times_mean_free_path_1e-16_ohm_m2": 9.16, "lowest_plasma_frequency_eV": 6.11, "highest_plasma_frequency_eV": 6.71, "resistivity_times_mean_free_path_along_best_axis_1e-16_ohm_m2": 8.45, "resistivity_times_mean_free_path_along_worst_axis_1e-16_ohm_m2": 9.81}, "structure": {"cell": {"a": 4.215, "b": 12.647, "c": 5.972}, "sites": [["Rh", "4k", 0, 0, 0.2535], ["Rh", "8n", 0, 0.335, 0.2513], ["Zn", "2b", 0.5, 0, 0], ["Zn", "4i", 0, 0.1668, 0], ["Zn", "4j", 0, 0.1683, 0.5], ["Al", "2c", 0.5, 0, 0.5]], "relaxed_in": "r²SCAN", "starting_structure": "a calculated one from the Alexandria database"}, "ground_state": {"method": "r²SCAN", "program": "dft", "energy_above_hull_meV_per_atom": 0, "magnetic_order": "none"}, "notes_on_the_results": {"notes": ["The plasma frequency is 6.71 eV along a, 6.29 along b and 6.11 along c, with a root mean square of 6.38. On their own k-mesh, these sums have 0.39 states per eV and atom at the Fermi level.", "The resistivity times λ is 8.45 × 10⁻¹⁶ Ω m² along a, 9.33 along b and 9.81 along c, with a harmonic mean of 9.16."]}, "run_times": {"this_property": ["r²SCAN single point with band energies, 8 runs (12 atoms, 320 k-points): from 12 s (bands at 99 k-points) to 28 s (bands at 765 k-points) on 16 vCPUs, summing to 2.5 min.", "BoltzTraP2, band interpolation and Boltzmann transport, 4 runs (12 atoms, 9 bands): from 9 s (99 irreducible k-points) to 20 s (1,530 irreducible k-points) on 4 vCPUs (AMD EPYC), summing to 55 s.", "Together these used 44 vCPU-minutes."]}}